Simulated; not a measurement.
{"formula": "BaLaNiSe3", "space_group": "Cmcm", "property": "refractive index and optical absorption", "method": {"name": "r²SCAN+rVV10 by independent particles, moved to HSE06's gap, without excitons, local fields, phonons or spin–orbit coupling", "program": "dft", "known_error": "We have no test on magnets, and in our tests on 54 other crystals with direct gaps over 1.2 eV, it missed the refractive index measured below the gap by 3% on average."}, "notes": ["HSE06 can open a false gap in a magnetic chalcogenide, pnictide or intermetallic compound of V, Cr, Fe, Co or Ni that is really a metal, or make a real gap far too wide: in one of our tests three times the measured one.", "The onsets share the error of HSE06's gap. In our tests on 44 magnetic insulators of 3d metals, HSE06 missed the measured gap, mostly an edge of absorption, by 0.7 eV on average, and was usually too wide.", "The remaining notes are on the crystal's structure and ground state.", "A non-collinear magnetic order, of which none was calculated, may be lower.", "r²SCAN's large moments can open a gap in a chalcogenide or pnictide of Fe, Co or Ni that is really a metal, as FeSe is, though a real gap may also be over twice as wide.", "r²SCAN+rVV10 can choose the wrong magnetic order, or give one to a crystal that really has none."], "caution": "Some of these results are doubtful; see the notes after them.", "values": {"refractive_index_at_long_wavelengths": 2.61, "electronic_permittivity": 6.79, "refractive_index_at_589_nm": 2.38, "refractive_index_at_589_nm_by_polarisation": {"along a": 2.77, "along b": 2.18, "along c": 2.16}, "birefringence_at_long_wavelengths": 0.16, "birefringence_at_589_nm": 0.618, "abbe_number": null, "onset_of_direct_absorption_at_1_per_μm_eV": 1.71, "onset_above_band_gap_eV": 0.32, "onset_of_direct_absorption_at_10_per_μm_eV": 1.83, "direct_absorption_at_589_nm_per_μm": 5.1, "efficiency_of_an_ideal_solar_cell_0.5_μm_thick_by_direct_absorption_percent": 21.9}, "structure": {"cell": {"a": 4.309, "b": 13.432, "c": 11.303}, "sites": [["Ba", "4c", 0, 0.257, 0.25], ["La", "4a", 0, 0, 0], ["Ni", "4c", 0, 0.5351, 0.25], ["Se", "4c", 0, 0.9408, 0.25], ["Se", "8f", 0, 0.3587, 0.5739]], "relaxed_in": "r²SCAN+rVV10", "starting_structure": "a calculated one from the Alexandria database"}, "ground_state": {"method": "r²SCAN+rVV10", "program": "dft", "energy_above_hull_meV_per_atom": 73, "magnetic_order": "antiferromagnetic"}, "notes_on_the_results": {"notes": ["Every transition is moved up by 1.10 eV, which makes the least direct gap 1.61 eV, as in HSE06. The band gap in HSE06 is 1.39 eV, and without phonons nothing is absorbed between the two.", "The transition across r²SCAN+rVV10's least direct gap is forbidden or nearly so: its Kane energy 2|p|²/m is under 0.01 eV. The first transition at that point whose mean Kane energy is 1 eV or more lies 1.73 eV higher.", "The polarisations' onsets lie close together: their spread, from where one reaches 1 per μm to where all do, is 0.04 eV.", "Up to 9 eV, the mean ε₂, smoothed by 0.1 eV, has peaks of 3.2 at 1.9 eV, 6.9 at 4.3 eV, 8.1 at 6.4 eV and 7.8 at 7.8 eV.", "Light of 589 nm lies above the direct gap, so the index there is the real part of a complex one, which we haven't tested and which can change fast with the wavelength. The mean index doesn't rise from 656 nm to 486, where it is 2.92 and 2.84, so it has no Abbe number.", "Sunlight (AM1.5G) offers 33.2 mA/cm² above the band gap of 1.39 eV, of which a film 500 nm thick on a mirror, with no reflection at its front, absorbs 21.9 by direct transitions. With only the radiative loss of a perfect absorber with that gap, a film's efficiency would be 21.9%. That is as uncertain as the absorption near the edge.", "The shift exceeds the gap that it corrects, so the strength of the absorption near the edge is uncertain. Where that absorption is strong, the index is uncertain too, even at long wavelengths. In a magnet one shift for all transitions is crude, and those within an ion's own shell, which colour many such crystals, are missing. r²SCAN+rVV10 misplaces the f levels of La, so the transitions from or to them are unreliable.", "The order of its spins splits polarisations that the given structure makes alike, so the spread of the onsets is unsure, and the birefringence may owe something to that order.", "The remaining notes are on the crystal's structure and ground state.", "Against the structure on which the magnetic orders were first compared, the lowest one's relaxation strains the crystal by up to 2.7% and shifts atoms by up to 0.13 Å."]}, "run_times": {"this_property": ["HSE06 single point with band energies (24 atoms, 12 k-points, bands at 8 k-points, spin-polarised): 83 s on 32 vCPUs (AMD EPYC).", "r²SCAN+rVV10 single point with independent-particle optics (24 atoms, 72 k-points, 36-point k-mesh for the optics, 379 bands, k·p interpolation between the k-points, spin-polarised): 4.0 min on 16 vCPUs (AMD EPYC).", "r²SCAN+rVV10 single point with independent-particle optics (24 atoms, 72 k-points, 1 k-point for the optics, 125 empty bands, spin-polarised): 2.0 min on 16 vCPUs (AMD EPYC).", "Together these used 2.3 vCPU-hours."]}}